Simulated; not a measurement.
{"material": "amorphous SiO₂/largely crystalline HfO₂ with an oxide layer of 50% B and 50% Sc, at 10.9×10¹⁴ cations/cm²", "family": "thinner and thicker dipole layers between amorphous silica and largely crystalline hafnia", "design": {"dopant": "Sc", "codopant": "B", "share": 50, "cations": 12}, "added_cations_1e14_per_cm2": {"B": 5.44, "Sc": 5.44}, "method": "Learned potentials made this structure. NEP89 quenched the two films, and PET-MAD relaxed them, and then, with every mass set to 25 u, melted the middle of the stack at 5000 K, held it at 3200 K for 4.5 ps, cooled it to 1400 K in 9 ps and then to 100 K, and relaxed it. r²SCAN at 500 eV (PAW, Γ point, dipole correction) then relaxed it for up to 12 steps, towards 0.12 eV/Å. Atoms tagged 0 stayed where the potentials put them, and those tagged 2 moved as one body. The undoped stacks' and crystalline oxides' values were calculated beforehand in the DFT code, with the same PAW files. A threshold shift is the vacuum step of a blank, which is the same stack with a layer of HfO₂, less this stack's. The blank's layer has as many cations as this one. What HSE06 adds to the blank is taken from a blank with eight. No cell was tested for whether bonds still join the silica to the hafnia.", "check_against_measurements": "At this dose the method failed its check. With La, Al and Y, mean shifts from the blank were 0.37 V off, where predicting no shift gives 0.29, though the three came out in the measured order. From the stack with no layer, which wasn't the check's zero, they were 0.20 V off. The measured values were interpolated or scaled from other doses, and the other elements and quantities are unchecked at this one. No measured shift was compared for B. Measured with Sc alone, in other stacks: −0.05 V for a whole film of its oxide, with fixed charge taken out (Adachi et al., ECS Transactions 11(4), 157, 2007).", "limits": "There is no silicon channel, gate metal or fixed charge, and the layer was put at the interface by hand. The potentials have no explicit long-range electrostatics. PET-MAD's energies favour large dipoles more than r²SCAN's do, so it probably exaggerates differences between layers. The slab's free faces can set its gap. The melt's height is fixed by an assumed volume for each oxide, which the added thickness mostly repeats.", "note": "This is one small glass. Its step scatters from glass to glass by 0.6 to 1.2 V, depending on the layer, so only the mean of many is a prediction. A state's shares are as the DFT code divides it among the atoms, and another division would give other shares.", "zero_of_the_shifts": "The blank only adds HfO₂ to HfO₂, which should shift nothing, yet its vacuum step lies 0.41 ± 0.05 V from that of the stack with no layer, for an unknown cause. So the zero of these shifts is unsure by about that much, and those from the blank were mostly more negative than the measured ones. This layer's mean shift is negative from the blank and positive from the stack with no layer, so the calculation doesn't show which way it moves a threshold.", "threshold_shift_of_all_cells_V": {"mean": -0.246, "standard_error": 0.081, "cells": 127, "mean_from_the_stack_with_no_layer": 0.161}, "r2SCAN": {"vacuum_step_hafnia_less_silica_eV": -1.643, "slab_gap_eV": 3.976, "highest_filled_state_shares": {"Si": 0.02, "O": 0.94, "Hf": 0.0, "B": 0.01, "Sc": 0.02}, "lowest_empty_state_shares": {"Si": 0.0, "O": 0.37, "Hf": 0.58, "B": 0.0, "Sc": 0.04}, "threshold_shift_V": -0.077, "largest_force_left_eV_per_angstrom": 0.111, "dopants": {"B": {"effective_coordination_number": 3.15, "oxygen_bond_angstrom": 1.388, "share_of_its_oxygens_on_Si": 0.47, "share_of_its_oxygens_on_Hf": 0.37}, "Sc": {"effective_coordination_number": 4.7, "oxygen_bond_angstrom": 2.06, "share_of_its_oxygens_on_Si": 0.21, "share_of_its_oxygens_on_Hf": 0.71}}, "Si_O_Si_bridges": 41, "oxygens_on_one_Si": 14, "O_O_bonds": 0}, "structure_from_the_learned_potentials": {"cell_angstrom": [10.5, 10.5, 30.0], "elements": "Si O O Si Si O O O O Si O O O Si O Si O Si O O O O Si O Si Si Si Si O O Si O O O Si Si Si Si O O O O Si O O O Si O O O O O O O O Si O O O O O O O O O Si O Si O Si O Si O O O Hf O O Hf O Hf Hf Hf O O Hf Hf O Hf O O O Hf O Hf O O O O O Hf Hf O O Hf O Hf O O O O O O Hf Hf O O Hf O O O O O Hf O Hf O O O Hf O Hf O O O Hf Hf O O Hf O O O O B B O O O O B Sc Sc O O Sc O Sc O B O B O Sc O O O B Sc O O O O O", "tags": "011110101110101011011100011100110011010010000101001111111101111000100001212211212121211222211211112122212211112111122122121122222212211212112121111111111111111111111111111111", "positions_angstrom": [[6.169, 8.598, 8.538], [9.291, 0.143, 12.51], [9.774, 3.186, 9.759], [8.346, 0.859, 11.398], [9.52, 6.46, 11.72], [3.147, 6.063, 6.778], [4.135, 4.879, 13.456], [7.966, 6.501, 6.035], [5.531, 8.168, 9.943], [9.51, 1.25, 16.243], [8.238, 2.442, 11.713], [3.481, 0.656, 8.198], [6.591, 4.386, 13.112], [1.668, 5.991, 7.469], [6.719, 8.513, 12.452], [1.436, 3.488, 6.169], [2.039, 9.613, 13.254], [1.656, 3.114, 12.906], [7.749, 8.847, 8.729], [1.647, 2.074, 14.173], [4.83, 1.394, 10.207], [2.166, 8.392, 10.901], [9.06, 3.06, 6.515], [9.16, 4.525, 7.16], [2.323, 1.757, 8.386], [9.447, 3.445, 11.334], [5.271, 4.86, 12.311], [1.129, 7.547, 10.048], [2.502, 4.258, 5.156], [5.231, 5.897, 5.378], [8.952, 7.979, 9.354], [9.003, 4.935, 11.74], [0.892, 1.212, 8.908], [1.892, 6.64, 8.948], [5.527, 7.9, 11.538], [9.831, 7.909, 14.57], [6.396, 6.218, 6.522], [2.721, 8.44, 12.424], [6.425, 4.864, 7.46], [9.197, 1.808, 7.548], [9.706, 7.058, 13.206], [5.918, 7.503, 7.378], [6.14, 3.351, 6.883], [2.119, 2.193, 6.834], [5.834, 2.175, 7.952], [2.912, 2.906, 9.4], [3.899, 4.96, 5.806], [4.291, 8.693, 12.203], [10.445, 3.09, 5.575], [4.702, 3.563, 6.134], [3.02, 5.917, 15.643], [3.363, 1.095, 15.442], [0.464, 6.431, 11.02], [0.271, 2.991, 12.135], [5.454, 6.313, 11.679], [3.905, 2.669, 10.682], [4.918, 3.869, 11.08], [9.026, 0.672, 9.939], [7.493, 2.953, 6.0], [6.416, 5.929, 14.954], [8.536, 7.375, 10.812], [10.468, 8.573, 9.507], [9.259, 1.209, 14.638], [9.209, 6.753, 8.366], [0.376, 6.528, 6.548], [5.028, 0.92, 8.617], [2.568, 7.008, 13.202], [9.854, 1.72, 9.031], [5.696, 10.062, 8.117], [9.309, 6.097, 6.918], [1.32, 4.409, 7.529], [2.847, 5.66, 14.034], [7.387, 10.018, 23.026], [7.765, 5.382, 17.323], [2.133, 2.282, 24.792], [5.638, 3.654, 23.316], [7.402, 2.776, 18.739], [9.054, 3.732, 21.229], [3.889, 6.237, 24.419], [0.329, 6.324, 20.115], [2.137, 3.652, 23.318], [4.002, 0.686, 20.772], [9.136, 8.904, 23.319], [5.7, 8.714, 21.227], [5.64, 5.092, 24.842], [7.341, 2.575, 20.67], [0.273, 8.303, 20.11], [7.386, 7.492, 22.835], [0.389, 6.239, 24.419], [0.384, 7.491, 22.834], [9.137, 7.533, 24.792], [4.245, 6.027, 19.861], [1.116, 3.378, 17.591], [5.639, 10.342, 24.842], [0.333, 4.58, 20.783], [3.923, 9.5, 19.624], [9.181, 9.371, 14.482], [7.756, 3.962, 15.112], [2.134, 7.532, 24.794], [8.282, 0.603, 17.078], [2.136, 8.903, 23.32], [7.389, 6.238, 24.418], [3.882, 7.491, 22.836], [2.022, 1.465, 17.952], [0.387, 0.989, 24.416], [0.387, 10.016, 23.028], [0.284, 1.302, 20.579], [5.193, 7.22, 17.448], [2.09, 8.452, 21.144], [0.809, 8.093, 15.222], [0.383, 2.24, 22.832], [0.512, 10.457, 19.104], [8.761, 0.957, 20.743], [3.969, 8.932, 17.578], [6.847, 3.526, 17.056], [9.137, 10.342, 24.842], [3.88, 2.24, 22.833], [4.038, 2.091, 17.438], [0.389, 4.768, 23.029], [2.138, 10.341, 24.843], [2.151, 3.961, 21.256], [5.634, 2.284, 24.788], [2.632, 4.3, 18.517], [3.936, 7.757, 20.721], [2.14, 5.09, 24.844], [3.888, 0.99, 24.417], [9.134, 2.284, 24.788], [3.887, 4.767, 23.029], [5.635, 7.533, 24.79], [9.137, 3.654, 23.316], [6.104, 0.878, 20.835], [7.388, 0.99, 24.415], [3.886, 10.016, 23.029], [4.111, 2.178, 19.507], [1.663, 4.592, 13.617], [5.636, 8.904, 23.318], [3.79, 5.74, 17.506], [7.383, 2.243, 22.832], [5.717, 3.668, 21.191], [7.402, 9.821, 20.617], [9.138, 5.092, 24.842], [10.192, 8.076, 18.279], [7.388, 4.769, 23.026], [2.614, 3.174, 16.094], [2.555, 2.151, 15.177], [9.227, 0.086, 13.86], [0.382, 0.441, 16.565], [2.895, 2.611, 11.979], [5.034, 4.084, 17.664], [7.437, 9.563, 18.693], [6.639, 9.885, 12.605], [2.109, 9.831, 15.167], [6.976, 7.099, 16.425], [3.973, 9.117, 15.572], [6.886, 9.267, 16.412], [3.937, 4.103, 20.298], [9.739, 2.833, 16.666], [5.447, 0.133, 15.447], [5.725, 2.111, 16.161], [6.898, 4.788, 14.377], [0.306, 2.991, 19.45], [7.554, 9.963, 17.39], [2.032, 9.592, 17.353], [0.914, 7.29, 17.101], [9.027, 7.014, 15.674], [6.353, 0.001, 13.753], [2.66, 7.292, 18.16], [1.244, 0.217, 17.805], [9.238, 5.019, 16.075], [9.152, 8.862, 21.127], [6.935, 0.112, 11.454], [0.481, 5.23, 17.027], [4.787, 0.255, 17.554], [2.098, 0.869, 21.173]]}, "structure_after_r2SCAN": {"cell_angstrom": [10.5, 10.5, 30.0], "elements": "Si O O Si Si O O O O Si O O O Si O Si O Si O O O O Si O Si Si Si Si O O Si O O O Si Si Si Si O O O O Si O O O Si O O O O O O O O Si O O O O O O O O O Si O Si O Si O Si O O O Hf O O Hf O Hf Hf Hf O O Hf Hf O Hf O O O Hf O Hf O O O O O Hf Hf O O Hf O Hf O O O O O O Hf Hf O O Hf O O O O O Hf O Hf O O O Hf O Hf O O O Hf Hf O O Hf O O O O B B O O O O B Sc Sc O O Sc O Sc O B O B O Sc O O O B Sc O O O O O", "tags": "011110101110101011011100011100110011010010000101001111111101111000100001212211212121211222211211112122212211112111122122121122222212211212112121111111111111111111111111111111", "positions_angstrom": [[6.169, 8.598, 8.538], [9.295, -0.088, 12.502], [9.754, 3.164, 9.779], [8.4, 0.747, 11.422], [9.48, 6.342, 11.692], [3.147, 6.063, 6.778], [4.186, 4.879, 13.43], [7.966, 6.501, 6.035], [5.544, 8.112, 9.941], [9.522, 0.883, 16.262], [8.339, 2.311, 11.815], [3.481, 0.656, 8.198], [6.568, 4.117, 13.167], [1.668, 5.991, 7.469], [6.759, 8.459, 12.408], [1.436, 3.488, 6.169], [2.11, 9.464, 13.31], [1.707, 2.968, 12.932], [7.749, 8.847, 8.729], [1.694, 1.879, 14.152], [4.843, 1.35, 10.211], [2.134, 8.256, 10.983], [9.06, 3.06, 6.515], [9.16, 4.525, 7.16], [2.323, 1.757, 8.386], [9.48, 3.355, 11.371], [5.345, 4.76, 12.319], [1.096, 7.476, 10.076], [2.502, 4.258, 5.156], [5.231, 5.897, 5.378], [8.93, 7.954, 9.372], [8.966, 4.82, 11.768], [0.892, 1.212, 8.908], [1.892, 6.64, 8.948], [5.604, 7.762, 11.524], [9.78, 7.645, 14.593], [6.396, 6.218, 6.522], [2.733, 8.259, 12.479], [6.425, 4.864, 7.46], [9.197, 1.808, 7.548], [9.695, 6.886, 13.185], [5.918, 7.503, 7.378], [6.14, 3.351, 6.883], [2.119, 2.193, 6.834], [5.834, 2.175, 7.952], [2.923, 2.887, 9.415], [3.899, 4.96, 5.806], [4.312, 8.393, 12.242], [10.445, 3.09, 5.575], [4.702, 3.563, 6.134], [3.012, 5.695, 15.724], [3.354, 0.778, 15.434], [0.414, 6.307, 10.968], [0.334, 2.92, 12.134], [5.727, 6.173, 11.676], [3.919, 2.618, 10.688], [4.919, 3.827, 11.069], [9.057, 0.642, 9.946], [7.493, 2.953, 6.0], [6.356, 5.525, 15.104], [8.498, 7.273, 10.795], [10.444, 8.537, 9.583], [9.298, 0.93, 14.654], [9.209, 6.753, 8.366], [0.376, 6.528, 6.548], [5.028, 0.92, 8.617], [2.495, 6.868, 13.302], [9.854, 1.72, 9.031], [5.696, 10.062, 8.117], [9.309, 6.097, 6.918], [1.32, 4.409, 7.529], [2.871, 5.519, 14.093], [7.49, 9.349, 23.05], [7.787, 5.016, 17.38], [2.237, 1.613, 24.815], [5.741, 2.984, 23.34], [7.413, 2.342, 18.782], [9.188, 3.073, 21.26], [3.992, 5.568, 24.443], [0.36, 5.774, 20.143], [2.24, 2.983, 23.342], [4.057, 0.238, 20.847], [9.24, 8.235, 23.342], [5.839, 8.088, 21.241], [5.743, 4.423, 24.866], [7.429, 1.979, 20.686], [0.376, 7.741, 20.114], [7.489, 6.823, 22.858], [0.492, 5.57, 24.443], [0.487, 6.822, 22.858], [9.24, 6.864, 24.816], [4.329, 5.526, 19.868], [1.13, 3.025, 17.6], [5.742, 9.673, 24.865], [0.43, 4.044, 20.84], [4.031, 9.038, 19.7], [9.143, 9.111, 14.484], [7.747, 3.592, 15.154], [2.237, 6.863, 24.818], [8.273, 0.223, 17.06], [2.239, 8.234, 23.344], [7.492, 5.569, 24.442], [3.985, 6.822, 22.859], [2.022, 1.078, 17.891], [0.49, 0.32, 24.44], [0.49, 9.347, 23.052], [0.334, 0.829, 20.567], [5.207, 6.85, 17.542], [2.185, 7.865, 21.184], [0.758, 7.807, 15.246], [0.486, 1.571, 22.856], [0.537, 10.05, 19.072], [8.841, 0.366, 20.75], [3.985, 8.563, 17.622], [6.871, 3.147, 17.111], [9.24, 9.673, 24.866], [3.984, 1.571, 22.857], [4.036, 1.72, 17.473], [0.492, 4.099, 23.053], [2.241, 9.672, 24.866], [2.245, 3.368, 21.282], [5.738, 1.614, 24.811], [2.644, 3.893, 18.573], [4.041, 7.252, 20.725], [2.243, 4.421, 24.867], [3.991, 0.32, 24.441], [9.238, 1.614, 24.812], [3.991, 4.098, 23.052], [5.738, 6.864, 24.814], [9.241, 2.985, 23.34], [6.195, 0.288, 20.819], [7.491, 0.321, 24.439], [3.99, 9.347, 23.052], [4.114, 1.694, 19.544], [1.73, 4.411, 13.696], [5.74, 8.235, 23.342], [3.823, 5.354, 17.599], [7.486, 1.574, 22.855], [5.783, 3.046, 21.228], [7.5, 9.234, 20.609], [9.242, 4.423, 24.866], [10.275, 7.584, 18.298], [7.491, 4.1, 23.05], [2.658, 2.863, 16.127], [2.584, 1.867, 15.173], [9.234, -0.176, 13.855], [0.377, 0.028, 16.555], [2.948, 2.5, 12.0], [5.06, 3.695, 17.762], [7.538, 9.095, 18.664], [6.641, 9.82, 12.59], [2.11, 9.509, 15.225], [6.976, 6.74, 16.509], [3.975, 8.761, 15.612], [6.856, 8.904, 16.414], [4.03, 3.61, 20.322], [9.74, 2.454, 16.725], [5.422, -0.196, 15.46], [5.722, 1.756, 16.224], [6.865, 4.431, 14.456], [0.387, 2.534, 19.451], [7.572, 9.567, 17.379], [2.048, 9.18, 17.381], [1.016, 6.902, 17.062], [8.977, 6.681, 15.645], [6.323, -0.13, 13.763], [2.677, 6.886, 18.282], [1.248, -0.179, 17.799], [9.231, 4.688, 16.093], [9.241, 8.25, 21.134], [6.944, 0.091, 11.471], [0.496, 4.863, 16.984], [4.771, -0.119, 17.578], [2.132, 0.281, 21.16]]}, "run_times": ["melt and quench of 2 cells with the learned potential PET-MAD, 64 runs (174 atoms): 3,039 to 5,379 s each on 4 vCPUs (AMD EPYC).", "r²SCAN relaxation, 127 runs (174 atoms): 98 to 826 s each on 16 vCPUs (AMD EPYC, Intel Xeon).", "HSE06 single point, 4 runs (174 atoms): 584 to 919 s each on 16 vCPUs (AMD EPYC, Intel Xeon)."]}